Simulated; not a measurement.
{"material": "amorphous Ta₆₅La₁₇Hf₁₀Bi₈ oxide", "family": "optical oxide films and glasses", "design": {"base": "Ta", "second": "Hf", "second_percent": 10, "third": "La", "third_percent": 17, "fourth": "Bi", "fourth_percent": 8}, "nominal_atomic_percent": {"Bi": 2.5, "Hf": 3.12, "La": 5.31, "O": 68.75, "Ta": 20.31}, "method": "One cell of this glass, which learned potentials quenched from the melt and DFT then relaxed. One cell's values scatter about the glass's. Springs kept the hot anions from pairing. So fast a quench leaves more disorder than a real glass has, and the composition may really crystallise or unmix. VASP then calculated the cells in r²SCAN+rVV10 at one k-point, without spin. A cell counts as relaxed if no force is over 0.15 eV/Å. A learned potential proposes how the ions follow a strain or a field, and directions in which it slides are pinned. That can leave one cell's modulus a fifth too high. The moduli are Voigt's averages, an upper bound. Neighbours are counted within 1.32 times the cation's usual distance to its three nearest anions, and their means are over the cations. The mean bond length averages each kind of bond's median. The formation energy is from the elements' crystals and molecules, whose runs had their own cutoff and k-meshes, with no correction. The electrons' responses are plain r²SCAN's. The spectrum is of independent electrons on a finer mesh, with the empty bands raised by HSE06's shift. Tauc's line is fitted where α is 30,000 to 200,000 per cm, and no gap is given where it ends well below the cells' lowest transitions. The index is at 633 nm, from ε∞ in a finite field, with that spectrum's dispersion.", "check_against_measurements": {"summary": "Against measurements on dense films and bulk glasses of oxides and oxynitrides, this method's mean error, and its root-mean-square error in a change, were: density 1% low and 5% (45 cases); Young's modulus 18% low and 21% (29 cases); index 1% high and 3% (34 cases); dielectric constant κ 3% low and 37% (76 cases); Tauc gap 13% low and 23% (31 cases, and 1 with no value). Over amorphous materials of all sorts, they were 1% high and 2% for 50 bond lengths, and 1% high and 13% for 53 coordination numbers. No formation energy or thermal conductivity was compared.", "properties": {"density": {"bar": "met", "least_change_taken_as_resolved": "12%"}, "Young's modulus": {"bar": "missed, with an error in a change of 21% (23% among films), against a bar of 11% and 64% for predicting no change", "least_change_taken_as_resolved": "26%"}, "refractive index": {"bar": "missed, with an error in a change of 4.1% among films, against a bar of 3.5% and 19% for predicting no change", "least_change_taken_as_resolved": "7%"}, "dielectric constant κ": {"bar": "missed, with an error in a change of 37% (45% among films), against a bar of 15% and 90% for predicting no change", "least_change_taken_as_resolved": "57%"}, "Tauc gap": {"bar": "missed, with an error in a change of 23%, against a bar of 9% and 39% for predicting no change", "least_change_taken_as_resolved": "26%"}, "mean bond length": {"bar": "missed, with an error in a change of 2.7% among films, against a bar of 2% and 22% for predicting no change", "least_change_taken_as_resolved": "4%"}, "mean coordination number": {"bar": "missed, with an error in a change of 13% (15% among films), against a bar of 10% and 69% for predicting no change", "least_change_taken_as_resolved": "17%"}}}, "atoms_in_the_cell": {"Bi": 3, "Hf": 3, "La": 5, "O": 68, "Ta": 20}, "density_g_per_cm3": 7.779, "youngs_modulus_gpa": 82.161, "mean_coordination": 5.774, "mean_bond_length_angstrom": 2.112, "formation_energy_ev_per_atom": -3.092, "static_dielectric_constant": 21.193, "refractive_index": 2.114, "tauc_gap_ev": 4.719, "bulk_modulus_gpa": 65.454, "shear_modulus_gpa": 31.826, "electronic_dielectric_constant": 4.295, "hse06_gap_between_levels_at_gamma_ev": 4.665, "failures": [], "structure_from_the_learned_potential": {"cubic_cell_side_angstrom": 11.269, "positions_angstrom": {"Bi": [[10.721, 2.536, 5.174], [4.088, 2.549, 7.984], [10.539, 0.651, 1.679]], "Hf": [[2.304, 0.559, 5.176], [0.774, 6.394, 7.735], [6.813, 8.263, 9.487]], "La": [[9.793, 6.087, 10.57], [6.161, 4.99, 10.99], [0.886, 8.591, 1.18], [4.888, 8.558, 1.3], [1.376, 3.934, 10.888]], "O": [[3.758, 10.751, 5.952], [3.38, 9.714, 8.333], [9.039, 1.458, 0.34], [6.408, 7.13, 2.841], [10.53, 4.174, 0.768], [8.738, 1.893, 5.386], [0.176, 5.235, 9.27], [6.231, 1.43, 3.807], [1.927, 0.109, 9.994], [3.882, 4.502, 6.679], [4.142, 6.115, 4.252], [6.603, 2.517, 10.414], [5.319, 6.812, 9.351], [10.855, 10.348, 11.244], [1.708, 9.785, 5.079], [2.093, 2.659, 5.388], [1.584, 0.771, 7.147], [10.528, 2.622, 3.118], [10.642, 2.251, 9.506], [8.428, 9.431, 9.857], [4.008, 11.238, 0.688], [4.72, 4.295, 9.11], [8.203, 1.428, 8.539], [5.418, 9.502, 10.271], [7.985, 6.441, 8.914], [2.907, 8.998, 11.12], [6.171, 8.439, 5.133], [10.709, 9.712, 3.027], [6.641, 4.767, 4.206], [7.931, 3.182, 2.449], [1.933, 2.704, 8.994], [0.906, 1.878, 0.942], [1.557, 6.091, 0.961], [4.405, 5.985, 1.189], [9.496, 9.204, 5.839], [1.346, 8.284, 7.173], [10.993, 7.966, 9.368], [1.978, 4.813, 3.379], [7.853, 10.452, 4.181], [6.432, 0.665, 1.203], [3.43, 2.425, 0.436], [5.881, 2.49, 6.684], [5.524, 3.298, 1.447], [6.105, 5.909, 6.778], [4.007, 7.539, 6.681], [2.608, 6.162, 8.581], [9.77, 7.956, 0.796], [7.073, 11.181, 6.583], [10.732, 10.963, 8.438], [0.115, 0.448, 4.856], [4.624, 0.899, 9.682], [5.043, 10.092, 3.083], [2.796, 7.908, 2.535], [2.881, 1.164, 3.313], [10.088, 5.068, 3.969], [8.431, 4.207, 10.317], [0.152, 7.749, 4.719], [8.523, 5.724, 1.636], [8.188, 3.875, 7.24], [7.999, 6.627, 5.444], [4.3, 3.494, 4.032], [7.054, 7.324, 0.117], [7.332, 9.466, 1.755], [7.208, 8.645, 7.568], [9.05, 7.665, 3.458], [1.414, 5.342, 6.107], [9.996, 6.205, 6.805], [1.504, 10.706, 1.758]], "Ta": [[5.956, 6.555, 4.565], [7.536, 1.759, 6.808], [8.175, 7.743, 1.767], [0.885, 1.111, 8.817], [2.772, 4.368, 5.084], [7.977, 5.684, 7.197], [7.536, 9.485, 5.904], [4.344, 5.96, 7.963], [6.582, 10.986, 2.907], [9.89, 6.692, 4.856], [2.953, 9.073, 6.623], [9.462, 4.163, 2.307], [2.522, 0.96, 1.517], [2.896, 6.09, 2.275], [5.266, 1.667, 0.132], [8.784, 2.404, 10.069], [3.663, 10.355, 10.071], [11.049, 9.715, 4.774], [5.986, 3.218, 3.288], [10.237, 9.647, 9.66]]}}, "structure_relaxed_by_dft": {"cubic_cell_side_angstrom": 11.19, "positions_angstrom": {"Bi": [[10.647, 2.569, 5.274], [4.058, 2.506, 7.935], [10.416, 0.686, 1.623]], "Hf": [[2.333, 0.605, 5.112], [0.749, 6.441, 7.727], [6.771, 8.234, 9.466]], "La": [[9.798, 5.949, 10.547], [6.164, 4.973, 10.867], [0.833, 8.542, 1.332], [4.836, 8.529, 1.3], [1.473, 3.939, 10.83]], "O": [[3.77, 10.747, 5.957], [3.293, 9.579, 8.276], [8.939, 1.297, 0.111], [6.374, 7.087, 2.851], [10.526, 4.125, 0.846], [8.714, 1.729, 5.404], [0.239, 5.159, 9.182], [6.327, 1.38, 4.025], [1.885, 0.129, 9.971], [3.822, 4.457, 6.634], [4.064, 5.997, 4.171], [6.532, 2.454, 10.272], [5.283, 6.803, 9.238], [10.814, 10.286, 0.034], [1.808, 9.758, 4.895], [2.011, 2.673, 5.361], [1.584, 0.756, 7.09], [10.541, 2.669, 3.191], [10.495, 2.236, 9.236], [8.311, 9.499, 9.749], [3.987, 11.184, 0.708], [4.662, 4.282, 9.055], [8.052, 1.351, 8.276], [5.353, 9.461, 10.209], [7.909, 6.361, 9.082], [2.831, 8.964, 11.107], [5.927, 8.346, 5.119], [10.526, 9.806, 2.999], [6.662, 4.713, 4.178], [7.951, 3.073, 2.472], [1.943, 2.67, 8.959], [0.888, 1.886, 0.858], [1.478, 6.123, 0.974], [4.332, 5.928, 1.119], [9.571, 8.946, 5.724], [1.257, 8.322, 6.971], [10.914, 7.854, 9.245], [1.957, 4.689, 3.281], [7.82, 10.242, 4.241], [6.388, 0.738, 1.324], [3.422, 2.468, 0.439], [5.885, 2.428, 6.664], [5.537, 3.284, 1.475], [6.042, 5.906, 6.648], [3.916, 7.45, 6.56], [2.587, 6.228, 8.541], [9.632, 7.974, 0.63], [6.867, 10.685, 6.607], [10.679, 10.796, 8.427], [0.155, 0.483, 4.884], [4.545, 0.887, 9.622], [4.989, 10.068, 3.115], [2.815, 7.864, 2.568], [2.927, 1.247, 3.272], [9.948, 5.109, 4.014], [8.395, 4.101, 10.315], [0.276, 7.742, 4.371], [8.465, 5.688, 1.591], [8.258, 4.158, 7.247], [7.946, 6.852, 5.371], [4.328, 3.42, 4.083], [6.867, 7.336, 0.157], [7.285, 9.449, 1.772], [7.346, 8.248, 7.515], [9.058, 7.642, 3.342], [1.371, 5.382, 6.027], [9.95, 6.357, 6.78], [1.45, 10.692, 1.853]], "Ta": [[5.874, 6.449, 4.559], [7.328, 1.327, 6.568], [8.1, 7.69, 1.735], [0.848, 1.105, 8.741], [2.712, 4.377, 5.032], [7.944, 5.907, 7.225], [7.508, 9.072, 5.786], [4.299, 5.931, 7.88], [6.565, 10.891, 2.965], [9.916, 6.796, 4.836], [2.934, 9.035, 6.505], [9.437, 4.14, 2.367], [2.49, 0.984, 1.505], [2.87, 6.047, 2.256], [5.226, 1.665, 0.166], [8.636, 2.327, 9.833], [3.582, 10.277, 9.987], [11.046, 9.705, 4.713], [5.999, 3.139, 3.325], [10.147, 9.527, 9.668]]}}, "run_times": ["melt and quench on the learned potential PET-MAD-S 1.6 (with VASP's single points, to correct its pressure), 6 runs (99 to 100 atoms): 9,564 to 16,061 s each on 4 vCPUs (AMD EPYC).", "r²SCAN+rVV10 relaxation in VASP, 6 runs (99 to 100 atoms): 1,614 to 3,533 s each on 16 vCPUs (AMD EPYC, Intel Xeon).", "r²SCAN response to a field in VASP, 4 runs (99 to 100 atoms): 1,504 to 2,769 s each on 16 vCPUs (AMD EPYC, Intel Xeon).", "r²SCAN+rVV10 force constants in VASP, 4 runs (99 to 100 atoms): 811 to 1,257 s each on 16 vCPUs (AMD EPYC, Intel Xeon).", "r²SCAN+rVV10 elastic constants in VASP, 6 runs (99 to 100 atoms): 1,318 to 2,167 s each on 16 vCPUs (AMD EPYC, Intel Xeon).", "HSE06 levels in VASP, 4 runs (99 to 100 atoms): 358 to 602 s each on 16 vCPUs (AMD EPYC, Intel Xeon).", "r²SCAN optical spectrum in VASP, 4 runs (99 to 100 atoms): 906 to 1,251 s each on 16 vCPUs (AMD EPYC)."]}